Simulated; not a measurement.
{"formula": "Mg2InIrO6", "space_group": "R3", "property": "piezoelectric response", "method": {"name": "r²SCAN, from the Berry phases and stresses of strained cells, the Born charges and the vibrations at Γ, at 0 K, with those charges from Berry phases, and with the electronic permittivity in HSE06, in its magnetic order and averaged over that order's domains", "program": "dft", "known_error": "In our tests of r²SCAN on three crystals like wurtzite, d₃₃ was 2 to 20% from the measured one, and a soft crystal's coefficients, or those whose electrons' and atoms' parts largely cancel, can be much further off; none of those tests was on a magnet."}, "notes": ["Perturbation theory here doesn't take r²SCAN with spin, so the electronic permittivity, on which k² and g rest in part, is HSE06's. In our tests HSE06's electronic permittivity was 5% below the measured one in MnO, and 7 to 25% below PBEsol+U's in four oxides.", "The coefficients are the independent ones of one structural domain, in Voigt's notation, with x along a and y in the plane of a and b. e is for a held strain, and d for a free crystal. Both change sign in the inverted crystal.", "The values leave out spin–orbit coupling.", "The remaining notes are on the crystal's structure and ground state.", "The magnetic orders were compared without spin–orbit coupling, which is strong on Ir, and can change which is lowest.", "r²SCAN can choose the wrong magnetic order, or give one to a crystal that really has none."], "caution": "The crystal's structure or ground state is in some doubt; see the notes after the results.", "structure": {"cell": {"a": 5.22, "c": 14.03}, "sites": [["Mg", "3a", 0, 0, 0], ["Mg", "3a", 0, 0, 0.4927], ["In", "3a", 0, 0, 0.209], ["Ir", "3a", 0, 0, 0.6963], ["O", "9b", 0.0121, 0.7154, 0.6049], ["O", "9b", 0.0256, 0.3394, 0.7658]], "relaxed_in": "r²SCAN", "starting_structure": "a calculated one from the Alexandria database"}, "values": {"largest_longitudinal_e_C_per_m2": 0.41, "largest_longitudinal_d_pC_per_N": 2.9, "largest_shear_d_pC_per_N": 6.0, "size_of_hydrostatic_d_pC_per_N": 1.3, "largest_longitudinal_g_mV_m_per_N": 23.8, "largest_thickness_coupling_k2_percent": 0.5, "largest_shear_thickness_coupling_k2_percent": 2.2, "largest_clamped_film_e31f_C_per_m2": 0.64, "largest_harvesting_figure_GPa": 3.3, "e_C_per_m2": {"e11": -0.36, "e14": -0.02, "e15": 0.23, "e22": 0.17, "e31": -0.26, "e33": -0.15}, "d_pC_per_N": {"d11": -2.3, "d14": 0.0, "d15": 3.0, "d22": 1.2, "d31": -0.6, "d33": 0.0}, "elastic_constants_GPa": {"C11": 281, "C12": 129, "C13": 116, "C33": 250, "C44": 77.8, "C14": 3.9, "C15": -1.6}}, "ground_state": {"method": "r²SCAN", "program": "dft", "energy_above_hull_meV_per_atom": 74, "magnetic_order": "antiferromagnetic"}, "notes_on_the_results": {"notes": ["The longitudinal e is largest in size along (x, y, z) = (0.36, 0.92, 0.15), at +0.41 C/m². Of that, +0.06 comes from the electrons with the atoms held, and +0.35 from the atoms' shifts, to which the vibration at 190 cm⁻¹ (65% In and 24% Ir, by kinetic energy) gives +0.31.", "A plate's most nearly longitudinal thickness vibration has a coupling k² of up to 0.5%, with the plate's normal along (x, y, z) = (0.36, 0.92, 0.15). Along it, the static permittivity with the cell held is 13.5, and the stiffness against stretching is 281 GPa. A shear thickness vibration's k² is up to 2.2%, with the normal along (x, y, z) = (−0.23, 0.97, 0.03). Its motion is along (x, y, z) = (0.87, 0.20, 0.45), with an e of 0.45 C/m² in size and a stiffness at zero field of 75.8 GPa. The static permittivity along that normal is 13.5.", "In a film that its substrate holds in the plane, the transverse coefficient e₃₁,f, which is the charge on its faces for a stretch in the plane, is up to 0.64 C/m² in size, with the film's normal along (x, y, z) = (0.36, 0.87, 0.34). With that normal, e₃₁,f is −0.64 C/m² for a stretch along (x, y, z) = (0.93, −0.36, −0.05), against −0.30 for one across that. Of the −0.64, −0.12 comes from the electrons with the atoms held, and −0.52 from the atoms' shifts, to which the vibration at 190 cm⁻¹ (65% In and 24% Ir, by kinetic energy) gives −0.39. The harvesting figure e₃₁,f²/ε is up to 3.3 GPa, with the normal along (x, y, z) = (0.36, 0.88, 0.32), where e₃₁,f is 0.63 C/m² in size and the film's relative permittivity is 13.7.", "In size, the largest longitudinal d is 2.9 pC/N, along (x, y, z) = (0.35, 0.90, 0.25). The largest voltage coefficient g of a plate with electrodes on its faces, which is d over the free crystal's permittivity, both along its normal, is 23.8 mV m/N, along (x, y, z) = (0.35, 0.91, 0.24). The largest shear coefficient of any cut is 6.0 pC/N in size, with the field along (x, y, z) = (0.78, 0.63, 0.00), and the shear in a plane that contains the field. The hydrostatic coefficient, which is the polarisation that an equal pressure on all sides gives, is 1.3 pC/N in size. For a field along the polar axis, in whichever sense gives the larger result, the least of the three principal strain coefficients is −1.5 pC/N.", "For comparison, the crystal was relaxed again and calculated wholly in PBEsol, with a U of 2.5 eV on Ir. Its volume there is 0.1% larger. Its gap on the k-mesh is then 0.45 eV. That gives a largest longitudinal e of 0.65 C/m² and d of 4.8 pC/N. That relaxation, and any run in PBEsol with phonons or Berry phases, count in this record's times, but not in its values.", "The remaining notes are on the crystal's structure and ground state.", "In its magnetic order, a distortion strains the crystal by up to 0.8% and shifts atoms by up to 0.05 Å, which is averaged out in the structure that is given.", "Without a U, the gap in r²SCAN of a compound with moments on an open d shell can be several times too narrow.", "By the formula's charges, its Ir has four 5d electrons, and in an octahedron spin–orbit coupling usually leaves such an ion with no moment (J = 0). So the real crystal may well have no moments on Ir, and no order of them. In our tests K₂OsBr₆ and Ba₂YIrO₆ kept their moments even with the coupling, though both are really non-magnetic (Warzanowski et al., doi:10.1103/PhysRevB.108.125120, 2023; and Hammerath et al., arXiv:1707.06027, 2017)."]}, "run_times": {"this_property": ["r²SCAN finite-difference Γ-point phonons with their ground state (20 atoms, 168 k-points, spin-polarised): 30 min on 16 vCPUs (Intel Xeon).", "r²SCAN single point with Berry-phase polarisation, 74 runs (20 atoms, spin-polarised): from 39 s to 96 s (both of those: 196 k-points) on 16 vCPUs (Intel Xeon), summing to 76 min.", "HSE06 single point (20 atoms, 40 k-points, spin-polarised): 1.9 min on 16 vCPUs (Intel Xeon).", "HSE06 DFPT permittivity and Born charges with their ground state (20 atoms, 40 k-points, further k-points of its own for the field's response, spin-polarised): 31 min on 32 vCPUs (Intel Xeon).", "PBEsol+U single point, 8 runs (20 atoms, spin-polarised): from 16 s (24 k-points, light settings) to 50 s (48 k-points) on 4 vCPUs (Intel Xeon), summing to 5.2 min.", "PBEsol+U single point, 2 runs (20 atoms, spin-polarised): 35 s (168 k-points) and 45 s (192 k-points) on 16 vCPUs (Intel Xeon).", "PBEsol+U search for the lowest filling of the orbitals, 2 runs (20 atoms, 18 k-points, spin-polarised, light settings): 16 to 95 s each on 4 vCPUs (Intel Xeon).", "PBEsol+U relaxation (20 atoms, 108 k-points, spin-polarised, 6 steps): 50 s on 16 vCPUs (Intel Xeon).", "PBEsol+U single point with band energies, 2 runs (20 atoms, 168 k-points, spin-polarised): 24 s (bands at 45 k-points) and 2.2 min (bands at 306 k-points) on 16 vCPUs (Intel Xeon).", "PBEsol+U DFPT Γ-point phonons, permittivity and Born charges with their ground state (20 atoms, 168 k-points, further k-points of its own for the field's response, spin-polarised): 8.3 min on 16 vCPUs (Intel Xeon).", "PBEsol+U single point with Berry-phase polarisation, 13 runs (20 atoms, 360 k-points, spin-polarised): 28 s to 1.9 min each on 16 vCPUs, summing to 15 min.", "Together these used 53 vCPU-hours."]}}